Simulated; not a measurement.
{"formula": "Fe5Pd6Au", "space_group": "Immm", "property": "electric field gradients and quadrupole couplings", "method": {"name": "r²SCAN", "program": "our DFT code", "known_error": "These runs use our DFT code's usual PAW data, as the ground state did."}, "notes": ["The gradients are for atoms at rest. Vzz is the tensor's principal value of largest size. A coupling is the size of eQVzz/h, for the isotope's tabulated quadrupole moment Q (Stone, IAEA, INDC(NDS)-0833, 2021). A site's number counts its element's sites in the structure's order.", "Spin–orbit coupling is left out, which can move the gradients at and beside Au. In our tests it moved some heavy elements' by next to nothing, and Bi's in Bi₂Se₃ by over half.", "The gradients are those of the magnetic state, whose order, uneven filling of the orbitals or slight distortion can give a site a gradient or an asymmetry that the structure's symmetry forbids. Where it makes a site's atoms differ, the largest is given. An NQR line leaves out the hyperfine field of that order, which would split it.", "The remaining notes are on the crystal's structure and ground state.", "r²SCAN puts the magnetic metals Cr, Fe and Co too low in energy beside many of their compounds, so one that has been made can seem unstable, most of all where that element is among its competing phases.", "r²SCAN can give a metal moments that are too large, or that the real one lacks, and can choose the wrong order."], "caution": "Some of these results are doubtful; see the notes after them.", "values": {"sites": {"Fe1": {"Vzz_1e21_V_per_m2": 0.89, "asymmetry": 0.98}, "Fe2": {"Vzz_1e21_V_per_m2": 2.28, "asymmetry": 0.33}, "Fe3": {"Vzz_1e21_V_per_m2": 6.6, "asymmetry": 0.01}, "Pd1": {"Vzz_1e21_V_per_m2": 1.92, "asymmetry": 0.81, "isotope": "105Pd", "quadrupole_coupling_size_MHz": 30.6, "highest_NQR_line_MHz": 8.36}, "Pd2": {"Vzz_1e21_V_per_m2": 2.96, "asymmetry": 0.41, "isotope": "105Pd", "quadrupole_coupling_size_MHz": 47.3, "highest_NQR_line_MHz": 13.7}, "Au": {"Vzz_1e21_V_per_m2": 5.79, "asymmetry": 0.77, "Vzz_axis": "along a", "isotope": "197Au", "quadrupole_coupling_size_MHz": 76.6, "highest_NQR_line_MHz": 41.9}}}, "structure": {"cell": {"a": 3.863, "b": 7.525, "c": 11.703}, "sites": [["Fe", "2a", 0, 0, 0], ["Fe", "4i", 0, 0, 0.3293], ["Fe", "4j", 0.5, 0, 0.1731], ["Pd", "4h", 0, 0.2679, 0.5], ["Pd", "8l", 0, 0.243, 0.1684], ["Au", "2d", 0.5, 0, 0.5]], "relaxed_in": "r²SCAN", "starting_structure": "a calculated one from the Alexandria database"}, "ground_state": {"method": "r²SCAN", "program": "our DFT code", "energy_above_hull_meV_per_atom": 17, "magnetic_order": "ferromagnetic"}, "notes_on_the_results": {"notes": ["By Löwdin's projections in our DFT code, Au's d orbitals hold 9.69 electrons, and dxy + dx²−y² − (dxz + dyz)/2 − dz² is −0.01, with z along the axis of Vzz. These counts move charge from anions to cations, so they compare only between sites with like neighbours, and to about 0.03 electron. A positive imbalance makes Vzz more positive, but uneven p orbitals, which aren't counted, often outweigh it.", "The gradient at Pd1 and Pd2 is what is left of large parts that cancel. In our repeats of gradients over 0.3 × 10²¹ V/m² that passed our other checks, our DFT code's and VASP's sizes differed by over a quarter at 3 of 36 sites of Pd.", "The gradient at Au is less sure than the known error says. Those of linear gold(I) were 11 to 38% too small, and those of square-planar gold(III) up to 1.9 mm/s off, most of all where the measured one is near zero.", "At Fe1, Fe2, Fe3, Pd1 and Pd2, a coarser mesh of k-points may change the gradient by up to a quarter, or by 0.04 × 10²¹ V/m² where it is small.", "Where the asymmetry is near 1, Vzz's sign and axis say little."]}, "run_times": {"this_property": ["Our DFT code, r²SCAN single point with electric field gradients (12 atoms, 1,080 k-points, spin-polarised): 84 s on 16 vCPUs (Intel Xeon).", "Our DFT code, r²SCAN single point with electric field gradients on a coarser k-mesh as a check (12 atoms, 540 k-points, spin-polarised): 1.8 min on 16 vCPUs (Intel Xeon).", "Our DFT code, r²SCAN single point (12 atoms, 540 k-points, spin-polarised): 60 s on 16 vCPUs (AMD EPYC).", "Together these used 67 vCPU-minutes."]}}